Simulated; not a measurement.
{"formula": "SbO2F", "space_group": "C2/c", "property": "band gap", "method": {"name": "HSE06, without phonons or spin–orbit coupling, but for the values that name the coupling", "program": "dft", "known_error": "In our tests on 31 oxides and halides of Zn, Cd, Ga, In, Ge, Sn or Sb, HSE06's gap was nearly always narrower than the measured one, by 0.55 eV on average."}, "notes": ["The change that spin–orbit coupling makes to the gap is from HSE06 made self-consistent with it.", "Coordinates of k are in the reciprocal axes of the conventional cell."], "caution": "The crystal's structure or ground state is in some doubt; see the notes after the results.", "structure": {"cell": {"a": 9.114, "b": 4.899, "c": 5.252, "beta": 120.86}, "sites": [["Sb", "4c", 0.25, 0.25, 0], ["O", "8f", 0.1867, 0.0707, 0.2545], ["F", "4e", 0, 0.6145, 0.25]], "relaxed_in": "r²SCAN", "starting_structure": "a calculated one from the Materials Project"}, "values": {"band_gap_eV": 3.26, "gap_type": "indirect", "valence_top_at": "zone-boundary point k = (0.5, 0.5, −0.5)", "conduction_bottom_at": "Γ", "least_direct_gap_eV": 3.42, "least_direct_gap_at": "Γ", "band_gap_with_spin_orbit_eV": 3.27, "least_direct_gap_with_spin_orbit_eV": 3.42}, "ground_state": {"method": "r²SCAN", "program": "dft", "energy_above_hull_meV_per_atom": 40, "band_gap_eV": 2.25, "band_gap_with_spin_orbit_eV": 2.25, "magnetic_order": "none"}, "notes_on_the_results": {"notes": ["The remaining notes are on the crystal's structure and ground state.", "The crystal lies 40 meV per atom above another structure of this formula, one from our own calculations in space group P2_1/c, whose strongest bonds, judged by their lengths, form layers."]}, "run_times": {"this_property": ["HSE06 single point with band energies, 2 runs (8 atoms): 10 s (48 k-points, bands at 2 k-points) and 17 s (5×5×5 k-mesh, bands at 5 k-points) on 16 vCPUs (AMD EPYC).", "HSE06+SOC single point with band energies (8 atoms, 48 k-points, bands at 2 k-points): 52 s on 16 vCPUs (AMD EPYC).", "Together these used 21 vCPU-minutes."]}}